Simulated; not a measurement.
{"formula": "K3La2BiS6", "space_group": "C2/m", "property": "electric field gradients and quadrupole couplings", "method": {"name": "r²SCAN+rVV10", "program": "dft", "known_error": "In our tests on 74 crystals, 83 quadrupole couplings of various elements lay typically 10% from the measured ones, and within 25% four times in five, though small ones can be far off."}, "notes": ["The gradients are for atoms at rest. Vzz is the tensor's principal value of largest size. A coupling is the size of eQVzz/h, for the isotope's tabulated quadrupole moment Q (Stone, IAEA, INDC(NDS)-0833, 2021, and for Bi arXiv:2503.19488). A site's number counts its element's sites in the structure's order. The gradients are calculated with harder PAW data than usual, which can change the gradients at elements other than Bi by about a tenth.", "Spin–orbit coupling is left out, which can move the gradients at and beside Bi. In our tests it moved some heavy elements' by next to nothing, and Bi's in Bi₂Se₃ by over half.", "The remaining notes are on the crystal's structure and ground state.", "Without spin–orbit coupling, the gap in r²SCAN+rVV10 of a compound of Pb, Bi or Po can be far wider than the real one, as it is in PbTe and Bi₂Te₃.", "With spin–orbit coupling a gap in r²SCAN+rVV10 is usually too narrow, so it needn't be nearer the real one than the gap without."], "values": {"sites": {"K1": {"Vzz_1e21_V_per_m2": -1.31, "asymmetry": 0.37, "isotope": "39K", "quadrupole_coupling_size_MHz": 1.91, "highest_NQR_line_MHz": 0.976}, "K2": {"Vzz_1e21_V_per_m2": -1.23, "asymmetry": 0.14, "isotope": "39K", "quadrupole_coupling_size_MHz": 1.79, "highest_NQR_line_MHz": 0.9}, "La": {"Vzz_1e21_V_per_m2": 5.63, "asymmetry": 0.02, "isotope": "139La", "quadrupole_coupling_size_MHz": 28.0, "highest_NQR_line_MHz": 6.01}, "Bi": {"Vzz_1e21_V_per_m2": -4.5, "asymmetry": 0.02, "Vzz_axis": "at 56° to its shortest bond (to S)", "isotope": "209Bi", "quadrupole_coupling_size_MHz": 45.9, "highest_NQR_line_MHz": 7.66}, "S1": {"Vzz_1e21_V_per_m2": 6.37, "asymmetry": 0.07, "isotope": "33S", "quadrupole_coupling_size_MHz": 10.7, "highest_NQR_line_MHz": 5.35}, "S2": {"Vzz_1e21_V_per_m2": 6.37, "asymmetry": 0.08, "isotope": "33S", "quadrupole_coupling_size_MHz": 10.7, "highest_NQR_line_MHz": 5.35}}}, "structure": {"cell": {"a": 7.305, "b": 12.651, "c": 7.673, "beta": 108.49}, "sites": [["K", "2a", 0, 0, 0], ["K", "4g", 0, 0.3346, 0], ["La", "4h", 0, 0.1668, 0.5], ["Bi", "2d", 0, 0.5, 0.5], ["S", "4i", 0.2418, 0, 0.7124], ["S", "8j", 0.2355, 0.3355, 0.7131]], "relaxed_in": "r²SCAN+rVV10", "starting_structure": "a calculated one from the Alexandria database"}, "ground_state": {"method": "r²SCAN+rVV10", "program": "dft", "energy_above_hull_meV_per_atom": 0, "magnetic_order": "none"}, "notes_on_the_results": {"notes": ["By Löwdin's projections, Bi's p orbital along the axis of Vzz holds 0.73 electrons, and the two across it 0.69 each on average. These counts move charge from anions to cations, so they compare only between sites with like neighbours, and to about 0.03 electron. In our tests an imbalance of under 0.2 electron followed the gradient poorly."]}, "run_times": {"this_property": ["r²SCAN+rVV10 single point with electric field gradients (12 atoms, 5×5×5 k-mesh, 800 eV cutoff): 16 s on 16 vCPUs (AMD EPYC).", "r²SCAN+rVV10 single point (12 atoms, 5×5×5 k-mesh): 10 s on 16 vCPUs (AMD EPYC).", "Together these used 6.9 vCPU-minutes."]}}